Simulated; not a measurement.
{"formula": "AgGaO2", "space_group": "R-3m", "property": "shifts of the vibrations at Γ with pressure", "method": {"name": "harmonic modes at Γ, from force constants by perturbation theory in r²SCAN, in cells with 2% less and more volume, with the shape and atoms relaxed", "program": "The DFT code, with our own scripts for the modes and their slopes", "known_error": "In our tests on 14 insulators without moments, half of 62 measured slopes, all under 10 cm⁻¹ per GPa, were met within 0.4, and nine in ten within 1.1."}, "notes": ["A Grüneisen parameter is −d ln ν/d ln V, and a slope is that times the frequency over the bulk modulus, both at zero pressure and 0 K.", "In our tests, two codes' Grüneisen parameters differed by up to 0.15 for lines above 170 cm⁻¹, and mostly by up to 0.4 for those from 90 to 150, and none under 90 was compared. For a line near 90 cm⁻¹ that pressure softens fast, they were −5.9 and −4.4.", "Polar modes are taken at their transverse frequencies.", "The remaining notes are on the crystal's structure and ground state.", "r²SCAN puts Cu's and Ag's filled d levels too high, so such a compound's gap is typically 0.8 to 1.5 eV too narrow, and can close."], "structure": {"cell": {"a": 2.984, "c": 18.626}, "sites": [["Ag", "3a", 0, 0, 0], ["Ga", "3b", 0, 0, 0.5], ["O", "6c", 0, 0, 0.1128]], "relaxed_in": "r²SCAN", "starting_structure": "a calculated one from the Open Quantum Materials Database"}, "values": {"highest_mode_slope_cm-1_per_GPa": 5.4, "highest_mode_gruneisen_parameter": 1.27, "least_gruneisen_parameter_of_modes_from_50_cm-1": -1.0, "modes": [{"frequency_cm-1": 81, "symmetry": "Eu", "allowed_in": "infrared", "gruneisen_parameter": -1.0, "slope_cm-1_per_GPa": -0.5, "kinetic_energy_and_motion": "Ag 48%, Ga 39%"}, {"frequency_cm-1": 292, "symmetry": "A2u", "allowed_in": "infrared", "gruneisen_parameter": 1.42, "slope_cm-1_per_GPa": 2.6, "kinetic_energy_and_motion": "Ga 53%, Ag 45%"}, {"frequency_cm-1": 361, "symmetry": "Eg", "allowed_in": "Raman", "gruneisen_parameter": 1.23, "slope_cm-1_per_GPa": 2.8, "kinetic_energy_and_motion": "O 100%; stretches Ga–O"}, {"frequency_cm-1": 365, "symmetry": "Eu", "allowed_in": "infrared", "gruneisen_parameter": 1.91, "slope_cm-1_per_GPa": 4.4, "kinetic_energy_and_motion": "O 73%, Ga 27%; stretches Ga–O"}, {"frequency_cm-1": 548, "symmetry": "A2u", "allowed_in": "infrared", "gruneisen_parameter": 1.6, "slope_cm-1_per_GPa": 5.6, "kinetic_energy_and_motion": "O 82%; stretches Ag–O and Ga–O"}, {"frequency_cm-1": 670, "symmetry": "A1g", "allowed_in": "Raman", "gruneisen_parameter": 1.27, "slope_cm-1_per_GPa": 5.4, "kinetic_energy_and_motion": "O 100%; stretches Ag–O and Ga–O"}], "bulk_modulus_GPa": 157, "percent_change_of_axes_for_1_percent_of_volume": {"a": 0.4, "c": 0.21}}, "measured": ["Measured: bulk modulus 169 GPa (3-layer polytype, powder, synchrotron XRD to 9.7 GPa).", "Measured: bulk modulus 172 GPa (delafossite, powder, high-pressure X-ray diffraction)."], "ground_state": {"method": "r²SCAN", "program": "dft", "energy_above_hull_meV_per_atom": 0, "magnetic_order": "none"}, "notes_on_the_results": {"notes": ["A separate calculation of its harmonic spectrum, by frozen waves, found no imaginary mode at its own wavevectors."]}, "run_times": {"this_property": ["r²SCAN relaxation in a fixed cell, 5 runs (4 atoms, 800 k-points): from 4 s (2 steps) to 22 s (3 steps) on 4 vCPUs, summing to 62 s.", "r²SCAN DFPT Γ-point phonons with their ground state, 3 runs (4 atoms, 432 k-points): 2.3 to 2.4 min each on 4 vCPUs (AMD EPYC), summing to 7.0 min.", "Together these used 32 vCPU-minutes."]}}